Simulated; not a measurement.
{"molecule": "TiCl4(thf)", "what": "How tetrachloro(tetrahydrofuran)titanium ionises, takes up an electron and breaks into ions, in the gas", "formula": "C4H8Cl4OTi", "ligands": {"thf": "tetrahydrofuran"}, "about": "Each species is calculated as one molecule in vacuum, in its lowest form found. Molecules are chosen to fill series, and some have never been made.", "series": ["The ions of MCl4(thf), in the gas", "The ions of TiCl4L (L neutral), in the gas", "Ions by the loss of Cl from MCl4(thf), in the gas", "Ions by the loss of Cl from TiCl4L (L neutral), in the gas", "Ions by the loss of thf from MCl4(thf), in the gas", "Ions by the loss of L from TiCl4L (L neutral), in the gas"], "method": {"program": "PySCF 2.15.1, with density fitting. Our own code converges most of its orbitals, by direct minimisation, moves the atoms, and does some of its sums in a faster order.", "structures": "Relaxed in ωB97X-D3(BJ) and def2-TZVP (def2-SVP on C and H past 12 atoms), with core potentials beyond Kr, and with diffuse s and p functions for an anion. Differences of its forces gave the harmonic vibrations. Hirshfeld's charges and spins rest on spherical, spin-restricted Hartree–Fock atoms in their ground configurations, with fractional fillings.", "search": "A neutral's shapes, conformers and spins were searched with the learned potential OrbMol-v2, and then with DFT. Each ion was relaxed in its likely spins, first in def2-SVP, from the neutral's structure, from forms that the potential proposed and, with up to 8 atoms, from stretched and bent ones. It's the lowest form that any start reached, even if its bonds changed. Other isomers weren't searched for, and may lie lower. For TiCl4(thf)⁺ and TiCl4(thf)⁻, a low form with other bonds that the search had passed over was then tried in ωB97M-V. Whatever its spin, such a further form is given only if, with the shared terms, it's over 0.05 eV below the first in ωB97M-V, and below it in another functional too.", "energies": "Differences of single points on those structures, with all electrons and scalar relativity (X2C), in x2c-TZVPPall with diffuse s, p and d functions (on H, x2c-TZVPall with a diffuse s). Each electronic state is the lowest found in ωB97X-D3(BJ), and the other methods start from it. Open shells are unrestricted, and so is a singlet where that was found to lower it. The main method is ωB97M-V, whose VV10 term is added after convergence, and B2GP-PLYP is a double hybrid. Each species has the spin that is lowest in ωB97M-V, unless all three other functionals put another lower. PBE0, and r²SCAN more so, tend to spread a hole or an extra electron too widely, which makes such ions too stable. An anion counts only if it holds its electron, in ωB97M-V and at its own structure, since the energy of one that doesn't depends on the basis.", "shared_terms": "Every method's value includes the same spin–orbit shift, from two-component X2C with Boettger's screening, in a split-valence basis, with 30% exact and 70% non-collinear Slater exchange, whose spin part is scaled where a transition metal's spin would otherwise change. In tests that scaling itself lowered a state by up to 0.14 eV (2% of an ionisation energy), and which states had it isn't recorded. The shift can also miss much of a degenerate level's lowering, which matters most in small radicals of heavy metals. Adiabatic values and thresholds are for 0 K, with the same unscaled zero-point energies. Vertical ones have none. An affinity is positive where the anion lies below the neutral.", "neutrals_whose_search_was_refined_in_PBE0-D3(BJ)_in_dft": ["TiCl4(thf)", "TiCl4", "THF"]}, "checks_against_measurements": ["On 24 measured vertical ionisation energies of transition metals' compounds (d⁰ and d¹⁰ halides and oxides, metallocenes and two carbonyls), ωB97M-V is off by a mean of 0.22 eV (2.3%), which passes the limit of 5% that was set beforehand, as do its trends. It had no case like this one, so this counts as unchecked.", "On 23 measured adiabatic ionisation energies of transition metals' compounds (small oxides, carbonyls, Cp compounds and three monofluorides), ωB97M-V is off by a mean of 0.22 eV (2.9%), which passes the limit of 5% that was set beforehand, as do its trends. It had no case like this one, so this counts as unchecked.", "On 36 measured adiabatic electron affinities of transition metals' compounds (mostly oxides and carbonyls, with only two halides), ωB97M-V is off by a mean of 0.20 eV (9.8%), which passes the limit of 12% that was set beforehand, as do its trends. It had no case like this one, so this counts as unchecked.", "On 14 measured vertical detachment energies (two thirds of them of metal halides' closed-shell anions), ωB97M-V is off by a mean of 0.13 eV (2.7%), but that is too few to judge. It gave no value for 1 more. Its mean signed error is -2.0%, and its largest is 0.22 eV. Its differences between related molecules are 17% off, and 5 of the 5 that are clearly not zero have the right sign. The other methods' mean errors are PBE0-D3(BJ) 11.1% on 14, r²SCAN-D4 15.0% on 14, B2GP-PLYP-D3(BJ) 5.4% on 14, CCSD(T) 1.2% on 14.", "On 16 measured thresholds of dissociative ionisation (of halomethanes, three hydrides and three carbonyls), ωB97M-V is off by a mean of 0.25 eV (2.1%), which passes the limit of 3% that was set beforehand, as do its trends. It had no case like this one, so this counts as unchecked.", "Vertical affinities and the other thresholds have no check of their own."], "check_of_the_search": "120 of these molecules, of up to 25 atoms, were drawn at random and calculated again from other starts, with twice the search. Of 63 main-group ones, 59 kept their ionisation energies and adiabatic affinity within 0.05 eV (about 0.5% of an ionisation energy), and in 1 a value changed by over 0.2 eV or only one search found the ion. Of 57 with a transition metal, 54 kept their ionisation energies and adiabatic affinity within 0.05 eV (about 0.5% of an ionisation energy), and in none a value changed by over 0.2 eV or only one search found the ion.", "check_in_a_second_code": "Psi4 1.11 repeated ωB97M-V's single points for 56 small molecules drawn at random, from its own first guess and with no search for the electronic state. Of 99 adiabatic ionisation energies and affinities, 88 agree within 0.02 eV (about 0.2% of an ionisation energy, or 1% of an affinity), and 9 differ by over 0.1 eV. In 8 of those Psi4's total energies are the higher, as they would be if it stopped in a higher state. The median difference is 0.3 meV. ", "doubts": ["For 53 smaller compounds of Ti(IV), ωB97M-V's adiabatic affinities were a median 0.24 eV (14%) above CCSD(T)'s, its covalent bond energies 0.31 eV (8%) below, and its thresholds of attachment 0.37 eV (15%) below. The double hybrid's medians were within about 0.1 eV.", "Some of these results are doubtful; see the notes after them."], "ionisation": {"vertical_ionisation_energy": {"eV": {"ωB97M-V": 10.63, "PBE0-D3(BJ)": 10.12, "r²SCAN-D4": 9.73, "B2GP-PLYP-D3(BJ)": 10.53}, "agreement": "They agree on its sign, and span 0.90 eV (8% of ωB97M-V's).", "of_which_eV": {"spin–orbit": -0.01}}, "adiabatic_ionisation_energy": {"eV": {"ωB97M-V": 9.49, "PBE0-D3(BJ)": 9.3, "r²SCAN-D4": 9.26, "B2GP-PLYP-D3(BJ)": 9.43}, "agreement": "They agree on its sign, and span 0.23 eV (2% of ωB97M-V's).", "of_which_eV": {"zero-point": -0.01, "spin–orbit": 0.0}}, "the_ion's_relaxation_from_the_neutral's_structure_in_ωB97M-V_eV": -1.13, "the_orbital_that_is_emptied_in_ωB97M-V": {"percent_on": {"Cl 3p": 97}, "rms_radius_Å": 2.1, "without_that_electron_it_is_a": "doublet"}}, "attachment": {"vertical_electron_affinity": {"eV": {"ωB97M-V": 2.28, "PBE0-D3(BJ)": 2.03, "r²SCAN-D4": 1.64, "B2GP-PLYP-D3(BJ)": 1.84}, "agreement": "They agree on its sign, and span 0.64 eV (28% of ωB97M-V's).", "of_which_eV": {"spin–orbit": 0.0}}, "adiabatic_electron_affinity": {"eV": {"ωB97M-V": 2.86, "PBE0-D3(BJ)": 2.55, "r²SCAN-D4": 2.17, "B2GP-PLYP-D3(BJ)": 2.38}, "agreement": "They agree on its sign, and span 0.69 eV (24% of ωB97M-V's).", "of_which_eV": {"zero-point": 0.04, "spin–orbit": 0.0}}, "anion's_vertical_detachment_energy": {"eV": {"ωB97M-V": 3.29, "PBE0-D3(BJ)": 2.96, "r²SCAN-D4": 2.48, "B2GP-PLYP-D3(BJ)": 2.75}, "agreement": "They agree on its sign, and span 0.81 eV (25% of ωB97M-V's).", "of_which_eV": {"spin–orbit": 0.0}}, "the_ion's_relaxation_from_the_neutral's_structure_in_ωB97M-V_eV": -0.54, "the_extra_electron's_orbital_in_the_relaxed_anion_in_ωB97M-V": {"percent_on": {"Ti 3d": 76, "Cl 3p": 16, "beyond the free atoms' filled and partly filled shells": 7}, "rms_radius_Å": 1.3, "without_that_electron_it_is_a": "singlet"}}, "breaking": {"a_threshold_is": "The least energy that an electron has to bring, for two parts at rest in their lowest forms. An ion can appear later than that, since no barrier or rate of breaking is calculated, and attachment happens only at the molecule's resonances, which aren't calculated either. A negative threshold means that the step gives out energy. To break a bond into neutrals or an ion pair, an electron usually has to excite the molecule first, which can take several eV more than the energy given. Only the breaks that are listed were calculated, and another, such as one within a ligand or the loss of H2 or HX, may need less.", "breaks": [{"parts": [{"species": "TiCl3(thf)", "name": "trichloro(tetrahydrofuran)titanium", "spins": {"TiCl3(thf)": "doublet", "TiCl3(thf)⁺": "singlet", "TiCl3(thf)⁻": "triplet"}, "in_ωB97M-V_eV": {"adiabatic ionisation energy": 7.23, "adiabatic electron affinity": 1.46}}, {"species": "Cl", "name": "chlorine atom", "spins": {"Cl": "doublet", "Cl⁺": "triplet", "Cl⁻": "singlet"}, "in_ωB97M-V_eV": {"adiabatic ionisation energy": 12.99, "adiabatic electron affinity": 3.59}}], "thresholds": [{"bond dissociation energy at 0 K": "TiCl4(thf) → TiCl3(thf) + Cl", "eV": {"ωB97M-V": 2.85, "PBE0-D3(BJ)": 3.05, "r²SCAN-D4": 3.5, "B2GP-PLYP-D3(BJ)": 3.25}, "agreement": "They agree on its sign, and span 0.65 eV (23% of ωB97M-V's).", "of_which_eV": {"zero-point": -0.07, "spin–orbit": -0.04}}, {"dissociative ionisation": "e⁻ + TiCl4(thf) → TiCl3(thf)⁺ + Cl + 2 e⁻", "eV": {"ωB97M-V": 10.08, "PBE0-D3(BJ)": 10.03, "r²SCAN-D4": 10.09, "B2GP-PLYP-D3(BJ)": 10.02}, "agreement": "They agree on its sign, and span 0.07 eV (1% of ωB97M-V's).", "of_which_eV": {"zero-point": -0.05, "spin–orbit": -0.04}, "dissociation_energy_of_TiCl4(thf)⁺_into_these_in_ωB97M-V_eV": 0.59}, {"dissociative ionisation": "e⁻ + TiCl4(thf) → TiCl3(thf) + Cl⁺ + 2 e⁻", "eV": {"ωB97M-V": 15.84, "PBE0-D3(BJ)": 16.02, "r²SCAN-D4": 16.53, "B2GP-PLYP-D3(BJ)": 16.14}, "agreement": "They agree on its sign, and span 0.69 eV (4% of ωB97M-V's).", "of_which_eV": {"zero-point": -0.07, "spin–orbit": -0.01}, "dissociation_energy_of_TiCl4(thf)⁺_into_these_in_ωB97M-V_eV": 6.35}, {"dissociative attachment": "e⁻ + TiCl4(thf) → TiCl3(thf)⁻ + Cl", "eV": {"ωB97M-V": 1.4, "PBE0-D3(BJ)": 1.77, "r²SCAN-D4": 2.41, "B2GP-PLYP-D3(BJ)": 1.98}, "agreement": "They agree on its sign, and span 1.01 eV (72% of ωB97M-V's).", "of_which_eV": {"zero-point": -0.1, "spin–orbit": -0.04}, "dissociation_energy_of_TiCl4(thf)⁻_into_these_in_ωB97M-V_eV": 4.26}, {"dissociative attachment": "e⁻ + TiCl4(thf) → TiCl3(thf) + Cl⁻", "eV": {"ωB97M-V": -0.73, "PBE0-D3(BJ)": -0.47, "r²SCAN-D4": -0.07, "B2GP-PLYP-D3(BJ)": -0.25}, "agreement": "They agree on its sign, and span 0.66 eV (90% of ωB97M-V's).", "of_which_eV": {"zero-point": -0.07, "spin–orbit": 0.0}, "dissociation_energy_of_TiCl4(thf)⁻_into_these_in_ωB97M-V_eV": 2.13}, {"ion pair": "e⁻ + TiCl4(thf) → TiCl3(thf)⁺ + Cl⁻ + e⁻", "eV": {"ωB97M-V": 6.49, "PBE0-D3(BJ)": 6.51, "r²SCAN-D4": 6.51, "B2GP-PLYP-D3(BJ)": 6.51}, "agreement": "They agree on its sign, and span 0.02 eV (0% of ωB97M-V's).", "of_which_eV": {"zero-point": -0.05, "spin–orbit": 0.0}}]}, {"parts": [{"species": "TiCl4", "name": "titanium tetrachloride", "spins": {"TiCl4": "singlet", "TiCl4⁺": "doublet", "TiCl4⁻": "doublet"}, "in_ωB97M-V_eV": {"adiabatic ionisation energy": 11.32, "adiabatic electron affinity": 3.11}}, {"species": "THF", "name": "tetrahydrofuran", "spins": {"THF": "singlet", "THF⁺": "doublet"}, "in_ωB97M-V_eV": {"adiabatic ionisation energy": 9.22}, "notes": ["No form of THF⁻ was found that holds its electron and lies less than 1 eV above THF, in ωB97X-D3(BJ) and without zero-point energy."]}], "thresholds": [{"bond dissociation energy at 0 K": "TiCl4(thf) → TiCl4 + THF", "eV": {"ωB97M-V": 0.61, "PBE0-D3(BJ)": 0.56, "r²SCAN-D4": 0.58, "B2GP-PLYP-D3(BJ)": 0.65}, "agreement": "They agree on its sign, and span 0.09 eV (15% of ωB97M-V's).", "of_which_eV": {"zero-point": -0.07, "spin–orbit": 0.0}}, {"dissociative ionisation": "e⁻ + TiCl4(thf) → TiCl4⁺ + THF + 2 e⁻", "eV": {"ωB97M-V": 11.93, "PBE0-D3(BJ)": 11.71, "r²SCAN-D4": 11.69, "B2GP-PLYP-D3(BJ)": 11.94}, "agreement": "They agree on its sign, and span 0.25 eV (2% of ωB97M-V's).", "of_which_eV": {"zero-point": -0.08, "spin–orbit": 0.0}, "dissociation_energy_of_TiCl4(thf)⁺_into_these_in_ωB97M-V_eV": 2.44}, {"dissociative ionisation": "e⁻ + TiCl4(thf) → TiCl4 + THF⁺ + 2 e⁻", "eV": {"ωB97M-V": 9.84, "PBE0-D3(BJ)": 9.61, "r²SCAN-D4": 9.49, "B2GP-PLYP-D3(BJ)": 9.98}, "agreement": "They agree on its sign, and span 0.49 eV (5% of ωB97M-V's).", "of_which_eV": {"zero-point": -0.16, "spin–orbit": 0.0}, "dissociation_energy_of_TiCl4(thf)⁺_into_these_in_ωB97M-V_eV": 0.34}, {"dissociative attachment": "e⁻ + TiCl4(thf) → TiCl4⁻ + THF", "eV": {"ωB97M-V": -2.49, "PBE0-D3(BJ)": -2.28, "r²SCAN-D4": -1.87, "B2GP-PLYP-D3(BJ)": -1.99}, "agreement": "They agree on its sign, and span 0.62 eV (25% of ωB97M-V's).", "of_which_eV": {"zero-point": -0.11, "spin–orbit": 0.0}, "dissociation_energy_of_TiCl4(thf)⁻_into_these_in_ωB97M-V_eV": 0.37}, {"ion pair": "e⁻ + TiCl4(thf) → TiCl4⁻ + THF⁺ + e⁻", "eV": {"ωB97M-V": 6.73, "PBE0-D3(BJ)": 6.78, "r²SCAN-D4": 7.05, "B2GP-PLYP-D3(BJ)": 7.34}, "agreement": "They agree on its sign, and span 0.61 eV (9% of ωB97M-V's).", "of_which_eV": {"zero-point": -0.2, "spin–orbit": 0.0}}]}], "notes": ["In ωB97M-V the lowest dissociative ionisation here is e⁻ + TiCl4(thf) → TiCl4 + THF⁺ + 2 e⁻, at 9.84 eV. It's the lowest in the other methods too.", "In ωB97M-V the lowest dissociative attachment here is e⁻ + TiCl4(thf) → TiCl4⁻ + THF, at -2.49 eV. It's the lowest in the other methods too."]}, "structures": [{"species": "TiCl4(thf)", "spin": "singlet", "in_ωB97X-D3(BJ)": {"parts": [{"part": "Ti", "count": 1, "Hirshfeld_charge_e": 0.39}, {"part": "Cl", "count": 2, "distances_Å": {"Ti–Cl": 2.187}, "Hirshfeld_charge_e": -0.15}, {"part": "Cl", "count": 1, "distances_Å": {"Ti–Cl": 2.212}, "Hirshfeld_charge_e": -0.17}, {"part": "Cl", "count": 1, "distances_Å": {"Ti–Cl": 2.197}, "Hirshfeld_charge_e": -0.15}, {"part": "thf", "count": 1, "distances_Å": {"Ti–O": 2.208}, "Hirshfeld_charge_e": 0.23}], "angles_degrees": {"Cl–Ti–Cl": [96, 97, 118, 119], "Cl–Ti–O": [83, 84, 85, 178]}, "zero_point_energy_eV": 3.44, "atoms_Å": "Ti 0.000 0.000 0.000; Cl 2.056 0.706 -0.241; Cl 0.316 -1.941 -1.013; Cl -0.961 1.622 -1.122; Cl -0.040 0.079 2.195; C -4.085 -1.773 -0.434; C -3.298 -2.783 0.402; C -2.300 -1.896 1.131; O -2.054 -0.777 0.229; C -2.993 -0.816 -0.881; H -4.610 -2.225 -1.287; H -4.827 -1.246 0.188; H -2.767 -3.492 -0.253; H -3.923 -3.359 1.100; H -2.700 -1.477 2.066; H -1.343 -2.391 1.339; H -3.332 0.211 -1.062; H -2.456 -1.185 -1.770"}}, {"species": "TiCl4(thf)⁺", "spin": "doublet", "⟨S²⟩_in_ωB97M-V": 0.76, "starts_relaxed": {"by the learned potential": 23, "by DFT": 3}, "in_ωB97X-D3(BJ)": {"parts": [{"part": "Ti", "count": 1, "Hirshfeld_charge_e": 0.45, "Hirshfeld_spin": 0.01}, {"part": "Cl", "count": 1, "distances_Å": {"Ti–Cl": 2.337}, "Hirshfeld_charge_e": 0.09, "Hirshfeld_spin": 0.54}, {"part": "Cl", "count": 1, "distances_Å": {"Ti–Cl": 2.321}, "Hirshfeld_charge_e": 0.04, "Hirshfeld_spin": 0.45}, {"part": "Cl", "count": 2, "distances_Å": {"Ti–Cl": 2.127}, "Hirshfeld_charge_e": -0.02, "Hirshfeld_spin": 0.0}, {"part": "thf", "count": 1, "distances_Å": {"Ti–O": 1.978}, "Hirshfeld_charge_e": 0.47, "Hirshfeld_spin": 0.0}], "angles_degrees": {"Cl–Ti–Cl": [66, 98, 99, 113, 122, 125], "Cl–Ti–O": [86, 96, 97, 152]}, "zero_point_energy_eV": 3.429, "atoms_Å": "Ti 0.000 0.000 0.000; Cl 2.284 0.122 -0.482; Cl 0.856 -1.874 -1.068; Cl -0.657 1.709 -1.081; Cl 0.114 0.350 2.098; C -3.792 -1.929 -0.577; C -3.032 -2.914 0.316; C -2.020 -2.029 1.020; O -1.730 -0.959 0.029; C -2.694 -1.023 -1.098; H -4.327 -2.423 -1.400; H -4.523 -1.350 0.008; H -2.521 -3.679 -0.289; H -3.681 -3.428 1.039; H -2.418 -1.516 1.908; H -1.069 -2.521 1.265; H -2.996 0.010 -1.310; H -2.154 -1.448 -1.958"}}, {"species": "TiCl4(thf)⁻", "spin": "doublet", "⟨S²⟩_in_ωB97M-V": 0.75, "starts_relaxed": {"by the learned potential": 23, "by DFT": 3}, "in_ωB97X-D3(BJ)": {"parts": [{"part": "Ti", "count": 1, "Hirshfeld_charge_e": 0.25, "Hirshfeld_spin": 0.9}, {"part": "Cl", "count": 1, "distances_Å": {"Ti–Cl": 2.313}, "Hirshfeld_charge_e": -0.36, "Hirshfeld_spin": 0.03}, {"part": "Cl", "count": 1, "distances_Å": {"Ti–Cl": 2.336}, "Hirshfeld_charge_e": -0.3, "Hirshfeld_spin": 0.0}, {"part": "Cl", "count": 2, "distances_Å": {"Ti–Cl": 2.319}, "Hirshfeld_charge_e": -0.32, "Hirshfeld_spin": 0.03}, {"part": "thf", "count": 1, "distances_Å": {"Ti–O": 2.251}, "Hirshfeld_charge_e": 0.06, "Hirshfeld_spin": 0.02}], "angles_degrees": {"Cl–Ti–Cl": [95, 98, 99, 113, 121], "Cl–Ti–O": [81, 83, 84, 176]}, "zero_point_energy_eV": 3.398, "atoms_Å": "Ti 0.000 0.000 0.000; Cl 2.212 0.570 -0.364; Cl 0.167 -2.078 -1.054; Cl -1.003 1.805 -1.054; Cl -0.021 0.171 2.312; C -4.067 -1.788 -0.469; C -3.262 -2.762 0.393; C -2.349 -1.821 1.171; O -2.119 -0.701 0.290; C -3.010 -0.755 -0.842; H -4.519 -2.256 -1.357; H -4.875 -1.322 0.122; H -2.653 -3.421 -0.246; H -3.883 -3.385 1.055; H -2.820 -1.436 2.091; H -1.379 -2.263 1.430; H -3.394 0.259 -1.014; H -2.427 -1.070 -1.723"}}], "notes_on_the_results": {"doubts": ["ωB97M-V lies 0.37 eV outside the other functionals' range for e⁻ + TiCl4(thf) → TiCl3(thf)⁻ + Cl (and over 0.3 eV for the adiabatic electron affinity and the anion's vertical detachment energy), so the main value is unsure. In smaller compounds of transition metals where it did so, CCSD(T) usually lay towards the others.", "The methods disagree on the form of TiCl4(thf)⁺: another is lower in r²SCAN-D4, by up to 0.12 eV."]}, "run_times": ["ωB97X-D3(BJ) relaxations of a neutral species, with its vibrations, and its single points in four functionals and with spin–orbit coupling, and its ions at that structure, its Hartree–Fock orbitals and its dipole in small fields, in PySCF (18 atoms): 1,072 s on 16 vCPUs (AMD EPYC).", "search over the ions' shapes, conformers and spins, with the learned potential OrbMol-v2, 4 runs (5 to 18 atoms): 18 to 96 s each on 4 vCPUs (AMD EPYC).", "ωB97X-D3(BJ) relaxations of a cation, with its vibrations, and its single points in four functionals and with spin–orbit coupling, in PySCF (18 atoms): 1,903 s on 16 vCPUs (Intel Xeon).", "ωB97X-D3(BJ) relaxations of an anion, with its vibrations, and its single points in four functionals and with spin–orbit coupling, in PySCF (18 atoms): 2,512 s on 16 vCPUs (AMD EPYC).", "ωB97X-D3(BJ) relaxations of a cation, with its vibrations, and its single points in four functionals and with spin–orbit coupling, in PySCF, 2 runs (17 to 18 atoms): 1,034 to 1,063 s each on 8 vCPUs (AMD EPYC).", "ωB97X-D3(BJ) relaxations of an anion, with its vibrations, and its single points in four functionals and with spin–orbit coupling, in PySCF, 2 runs (17 to 18 atoms): 1,532 to 4,176 s each on 8 vCPUs (AMD EPYC).", "search over shapes, conformers and spins, with the learned potential OrbMol-v2 (17 atoms): 38 s on 4 vCPUs (Intel Xeon).", "ωB97X-D3(BJ) relaxations of a neutral species, with its vibrations, and its single points in four functionals and with spin–orbit coupling, and its ions at that structure, its Hartree–Fock orbitals and its dipole in small fields, in PySCF (17 atoms): 3,649 s on 8 vCPUs (AMD EPYC).", "ωB97X-D3(BJ) relaxations of a neutral species, with its vibrations, and its single points in four functionals and with spin–orbit coupling, and its ions at that structure, its Hartree–Fock orbitals and its dipole in small fields, in PySCF, 3 runs (1 to 13 atoms): 20 to 949 s each on 4 vCPUs (AMD EPYC).", "ωB97X-D3(BJ) relaxations of a cation, with its vibrations, and its single points in four functionals and with spin–orbit coupling, in PySCF, 3 runs (1 to 13 atoms): 14 to 851 s each on 4 vCPUs (AMD EPYC).", "ωB97X-D3(BJ) relaxations of an anion, with its vibrations, and its single points in four functionals and with spin–orbit coupling, in PySCF, 2 runs (1 to 5 atoms): 13 to 636 s each on 4 vCPUs (AMD EPYC).", "ωB97X-D3(BJ) relaxations of an anion, in PySCF (13 atoms): 40 s on 4 vCPUs (Intel Xeon)."]}